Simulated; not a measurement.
{"material": "YIn on AlGaN₂(10-10)", "family": "contacts to nitride semiconductors", "design": {"semiconductor": "AlGaN2", "face": "(10-10)", "contact": "YIn"}, "name": "YIn on AlGaN₂(10-10)", "semiconductor": "AlGaN2", "semiconductor_face": "(10-10)", "contact": "YIn", "contact_structure": "relaxed from COD 1539397", "contact_space_group": "Pm-3m", "spin": "none, so any magnetic order is left out", "terminating_element": null, "segregated_element": null, "method": "Periodic cells of alternating semiconductor and contact, each with two interfaces and its own orientation of the contact, which takes the strain. The learned potential PET-MAD chose each cell's endings and arrangement. Our DFT code then relaxed all but the semiconductor's middle in r²SCAN (PAW, 480 eV). A barrier joins r²SCAN's Fermi level to the bulk's HSE06 band edges through the electrostatic potential in that middle, with spin–orbit coupling in the valence edge. It is the named face's, and the interface energy is the mean of that face's and the opposite one's. The interface energy is against the bulk semiconductor and the strained contact, whose strain energy is the learned potential's, at the chemical potentials given, which are in the middle of any range that is left free, and against the pure element for any added atoms. That with no reservoir has each cell at the potentials that favour it least, of those that the two crystals allow with the difference between the two mixed elements held as given. A relaxation has settled once its forces are under 0.12 eV/Å and the next step promises under 0.03 eV, or once they are under 0.35 eV/Å and two steps have gained under 0.03 eV.", "check_against_measurements": {"summary": "This method failed its comparison with measurements on such contacts. Against published electron barriers of 13 contacts on GaN and AlN, it was 1.16 eV off (root mean square), though studies of n-type and p-type layers differ by more than that among themselves. Within one study, the difference between two contacts was 1.00 eV off, which is worse than the 0.42 eV of predicting none. AlGaN₂, BN, most compounds and interface energies are unchecked. That comparison came before the search was made to favour stoichiometric faces, and a rerun of most of its cases was still worse than predicting none. The calculated gaps of GaN and AlN are 3.15 and 5.61 eV, against a measured 3.43 (Liu et al., MRS Proceedings) and 6.02 (Physical Review B 82, 075208, 2010). So these values are this method's, and aren't known to be a real contact's.", "properties": {}}, "notes": ["this face is nonpolar, but the ordered crystal's two sides differ, so the barrier is one side's, and is rough, as the potential's slope in the semiconductor's middle is followed in a straight line to the face", "every interface is clean and at 0 K; the search lets the outer 3 to 4 Å of each crystal mix, which for a reactive metal can take up most or all of the contact, as that may be only 11 Å thick", "the search is short and can miss the lowest arrangement, and the barriers have no image lowering or band bending", "the k-mesh is shifted to leave out the zone's centre, so states at a band's very edge aren't sampled; a negative barrier means that the Fermi level lies in the band, and its size is rough", "VASP supplied the band edges' small steps from the k-mesh to the true extrema, and the spin–orbit shift", "the two mixed elements' chemical potentials differ as the energies of formation of AlN and GaN do, or as nearly as the contact allows", "in choosing the cells, any more or less N than a stoichiometric face has was priced at whichever end of the semiconductor's range of chemical potentials favours it least", "AlGaN₂ is an ordered crystal, which stands for the alloy with equal parts"], "caution": "Some of these results are doubtful; see the notes after them.", "electron_barrier_eV": 2.16, "hole_barrier_eV": 2.02, "hse06_band_gap_eV": 4.18, "interface_energy_J_per_m2": 0.11, "interface_energy_with_no_reservoir_J_per_m2": 0.64, "values_are": "means over the cells", "cells_without_a_result": 0, "barrier_standard_error_eV": 0.27, "barrier_standard_error_is": "from the 0.27 eV by which such a contact's cells usually scatter", "chemical_potentials_against_the_elements_eV": {"Al": -2.6, "Ga": -0.65, "N": -0.65, "Y": -0.62, "In": -0.62}, "cells": [{"contact_face": "(111)", "contact_strains_percent": [2.6, -4.0], "area_angstrom2": 48.1, "formula": "Al26Ga28In12N56Y15", "electron_barrier_eV": 2.16, "hole_barrier_eV": 2.02, "interface_energy_J_per_m2": 0.11, "rough_electron_barrier_at_the_opposite_face_eV": 0.61, "k_mesh": [6, 4, 1], "largest_force_eV_per_angstrom": 0.083, "relaxation_settled": true, "thickest_mixed_layer_angstrom": 2.8, "contact_atoms": 27, "contact_atoms_over_3.6_angstrom_from_the_semiconductors": 12, "structure_from_the_learned_potential": {"lattice_angstrom": [[0.0, 5.098, 0.0], [-9.436, 0.0, 0.0], [-4.682, 0.258, 40.808]], "species": ["In", "In", "Y", "In", "Ga", "Y", "In", "Ga", "N", "Y", "Y", "Y", "N", "Al", "N", "N", "N", "Al", "Al", "N", "N", "N", "Ga", "Ga", "Ga", "Al", "Al", "Al", "N", "N", "N", "N", "N", "N", "Ga", "Ga", "Ga", "Al", "N", "Al", "N", "Al", "N", "Ga", "N", "Ga", "N", "Ga", "N", "Al", "N", "Al", "N", "Al", "N", "Ga", "N", "Ga", "N", "Ga", "N", "Al", "N", "Al", "N", "Al", "N", "Ga", "N", "Ga", "N", "Ga", "N", "Al", "N", "Al", "N", "Al", "N", "Ga", "N", "Ga", "N", "Ga", "N", "Al", "N", "Al", "N", "Al", "N", "Ga", "N", "Ga", "N", "Ga", "N", "Al", "Al", "Al", "N", "N", "N", "N", "N", "Ga", "Ga", "N", "Ga", "Al", "N", "N", "Al", "N", "Y", "N", "Ga", "Ga", "N", "N", "Y", "Y", "In", "In", "Y", "In", "In", "Y", "Y", "In", "In", "Y", "Y", "In", "In", "Y", "Y"], "cartesian_positions_angstrom": [[-2.083, 5.144, -18.199], [-6.7, 2.413, -17.529], [-3.592, 2.518, -16.866], [-9.267, 1.387, -16.255], [-0.924, 3.816, -15.985], [-6.483, 5.005, -15.359], [-3.324, 4.84, -14.933], [-9.291, 5.004, -14.029], [-6.317, 0.654, -13.28], [-1.607, 2.423, -13.264], [-4.698, 2.189, -13.177], [-7.866, 2.341, -13.146], [-3.018, 0.77, -13.05], [-6.289, 5.06, -11.488], [-6.309, 3.151, -11.493], [-3.135, 3.173, -11.448], [-0.007, 3.076, -11.439], [-3.122, 5.068, -11.384], [-0.015, 4.988, -11.353], [-4.735, 0.568, -10.513], [-7.858, 0.538, -10.519], [-1.554, 0.53, -10.443], [-4.72, 2.554, -10.392], [-7.854, 2.511, -10.36], [-1.588, 2.498, -10.376], [-4.724, 5.109, -8.647], [-7.858, 5.095, -8.633], [-1.57, 5.085, -8.605], [-4.722, 3.216, -8.628], [-7.863, 3.206, -8.618], [-1.572, 3.196, -8.618], [-6.292, 0.58, -7.743], [-3.152, 0.576, -7.739], [-9.427, 0.571, -7.734], [-3.149, 2.538, -7.697], [-6.286, 2.54, -7.693], [-9.439, 2.531, -7.691], [-6.29, 0.011, -5.894], [-6.291, 3.216, -5.912], [-3.147, 0.009, -5.893], [-3.147, 3.214, -5.913], [-9.433, 0.007, -5.889], [-9.436, 3.212, -5.911], [-7.864, 2.55, -4.994], [-7.864, 0.584, -4.994], [-4.718, 2.55, -4.994], [-4.718, 0.584, -4.994], [-1.573, 2.55, -4.994], [-1.573, 0.584, -4.994], [-4.718, 0.012, -3.178], [-4.718, 3.217, -3.178], [-1.573, 0.012, -3.178], [-1.573, 3.217, -3.178], [-7.864, 0.012, -3.178], [-7.864, 3.217, -3.178], [-6.291, 2.55, -2.27], [-6.291, 0.584, -2.27], [-3.145, 2.55, -2.27], [-3.145, 0.584, -2.27], [-9.436, 2.55, -2.27], [-9.436, 0.584, -2.27], [-3.145, 0.012, -0.454], [-3.145, 3.217, -0.454], [-9.436, 0.012, -0.454], [-9.436, 3.217, -0.454], [-6.291, 0.012, -0.454], [-6.291, 3.217, -0.454], [-4.718, 2.55, 0.454], [-4.718, 0.584, 0.454], [-1.573, 2.55, 0.454], [-1.573, 0.584, 0.454], [-7.864, 2.55, 0.454], [-7.864, 0.584, 0.454], [-1.573, 0.012, 2.27], [-1.573, 3.217, 2.27], [-7.864, 0.012, 2.27], [-7.864, 3.217, 2.27], [-4.718, 0.012, 2.27], [-4.718, 3.217, 2.27], [-3.145, 2.55, 3.178], [-3.145, 0.584, 3.178], [-9.436, 2.55, 3.178], [-9.436, 0.584, 3.178], [-6.291, 2.55, 3.178], [-6.291, 0.584, 3.178], [-9.436, 0.012, 4.994], [-9.436, 3.217, 4.994], [-6.291, 0.012, 4.994], [-6.291, 3.217, 4.994], [-3.145, 0.012, 4.994], [-3.145, 3.217, 4.994], [-1.575, 2.554, 5.919], [-1.587, 0.588, 5.895], [-7.866, 2.555, 5.901], [-7.858, 0.596, 5.864], [-4.714, 2.557, 5.908], [-4.708, 0.589, 5.912], [-7.876, 5.122, 7.647], [-1.582, 5.116, 7.701], [-4.682, 5.117, 7.716], [-4.706, 3.22, 7.741], [-7.876, 3.232, 7.737], [-1.585, 3.22, 7.766], [0.003, 0.617, 8.479], [-6.301, 0.613, 8.536], [-6.294, 2.574, 8.623], [-0.005, 2.548, 8.656], [-3.114, 0.581, 8.71], [-3.149, 2.552, 8.701], [-6.268, 5.137, 10.282], [-6.319, 3.261, 10.473], [-3.238, 3.213, 10.513], [-3.244, 5.098, 10.558], [-0.042, 2.856, 10.63], [-0.03, 0.13, 10.651], [-4.811, 0.63, 11.254], [-4.779, 2.583, 11.488], [-7.787, 2.552, 11.517], [-7.546, 0.63, 11.528], [-1.891, 0.374, 11.882], [-1.754, 2.728, 12.065], [-6.026, 0.25, 13.053], [-2.642, 0.233, 13.978], [-7.814, 2.892, 14.39], [-4.547, 2.821, 15.099], [-1.231, 2.804, 15.577], [-6.384, 0.296, 16.211], [-7.972, 2.833, 17.444], [-2.905, 0.276, 17.038], [-9.504, 0.29, 18.511], [-4.682, 2.819, 18.326], [-6.42, 0.27, 19.45], [-1.722, 2.835, 19.458], [-8.168, 2.789, 20.711], [-3.421, 0.33, 20.379], [-4.869, 2.928, 21.758], [-10.022, 0.164, 21.846]]}, "structure_relaxed_in_r2scan": {"lattice_angstrom": [[0.0, 5.098, 0.0], [-9.436, 0.0, 0.0], [-4.537, 0.174, 40.729]], "species": ["In", "In", "Y", "In", "Ga", "Y", "In", "Ga", "N", "Y", "Y", "Y", "N", "Al", "N", "N", "N", "Al", "Al", "N", "N", "N", "Ga", "Ga", "Ga", "Al", "Al", "Al", "N", "N", "N", "N", "N", "N", "Ga", "Ga", "Ga", "Al", "N", "Al", "N", "Al", "N", "Ga", "N", "Ga", "N", "Ga", "N", "Al", "N", "Al", "N", "Al", "N", "Ga", "N", "Ga", "N", "Ga", "N", "Al", "N", "Al", "N", "Al", "N", "Ga", "N", "Ga", "N", "Ga", "N", "Al", "N", "Al", "N", "Al", "N", "Ga", "N", "Ga", "N", "Ga", "N", "Al", "N", "Al", "N", "Al", "N", "Ga", "N", "Ga", "N", "Ga", "N", "Al", "Al", "Al", "N", "N", "N", "N", "N", "Ga", "Ga", "N", "Ga", "Al", "N", "N", "Al", "N", "Y", "N", "Ga", "Ga", "N", "N", "Y", "Y", "In", "In", "Y", "In", "In", "Y", "Y", "In", "In", "Y", "Y", "In", "In", "Y", "Y"], "cartesian_positions_angstrom": [[-2.179, 5.128, -18.247], [-6.799, 2.449, -17.474], [-3.756, 2.492, -16.829], [-9.365, 1.347, -16.284], [-1.067, 3.792, -16.032], [-6.497, 5.023, -15.331], [-3.383, 4.879, -14.929], [-9.215, 4.91, -14.111], [-6.287, 0.688, -13.216], [-1.597, 2.378, -13.29], [-4.694, 2.197, -13.215], [-7.86, 2.302, -13.201], [-3.016, 0.77, -13.021], [-6.282, 5.074, -11.474], [-6.296, 3.169, -11.461], [-3.125, 3.195, -11.422], [-0.0, 3.105, -11.433], [-3.114, 5.084, -11.368], [-0.007, 5.017, -11.379], [-4.724, 0.584, -10.477], [-7.857, 0.556, -10.494], [-1.542, 0.552, -10.422], [-4.712, 2.566, -10.409], [-7.845, 2.532, -10.389], [-1.58, 2.521, -10.392], [-4.719, 5.118, -8.651], [-7.856, 5.106, -8.646], [-1.562, 5.097, -8.613], [-4.717, 3.221, -8.62], [-7.86, 3.211, -8.618], [-1.566, 3.204, -8.608], [-6.29, 0.587, -7.732], [-3.146, 0.583, -7.726], [-9.422, 0.578, -7.72], [-3.145, 2.543, -7.705], [-6.284, 2.546, -7.705], [-9.432, 2.536, -7.701], [-6.291, 0.012, -5.902], [-6.291, 3.214, -5.907], [-3.147, 0.01, -5.899], [-3.146, 3.213, -5.906], [-9.433, 0.008, -5.895], [-9.435, 3.212, -5.905], [-7.864, 2.55, -4.994], [-7.864, 0.584, -4.994], [-4.718, 2.55, -4.994], [-4.718, 0.584, -4.994], [-1.573, 2.55, -4.994], [-1.573, 0.584, -4.994], [-4.718, 0.012, -3.178], [-4.718, 3.217, -3.178], [-1.573, 0.012, -3.178], [-1.573, 3.217, -3.178], [-7.864, 0.012, -3.178], [-7.864, 3.217, -3.178], [-6.291, 2.55, -2.27], [-6.291, 0.584, -2.27], [-3.145, 2.55, -2.27], [-3.145, 0.584, -2.27], [-9.436, 2.55, -2.27], [-9.436, 0.584, -2.27], [-3.145, 0.012, -0.454], [-3.145, 3.217, -0.454], [-9.436, 0.012, -0.454], [-9.436, 3.217, -0.454], [-6.291, 0.012, -0.454], [-6.291, 3.217, -0.454], [-4.718, 2.55, 0.454], [-4.718, 0.584, 0.454], [-1.573, 2.55, 0.454], [-1.573, 0.584, 0.454], [-7.864, 2.55, 0.454], [-7.864, 0.584, 0.454], [-1.573, 0.012, 2.27], [-1.573, 3.217, 2.27], [-7.864, 0.012, 2.27], [-7.864, 3.217, 2.27], [-4.718, 0.012, 2.27], [-4.718, 3.217, 2.27], [-3.145, 2.55, 3.178], [-3.145, 0.584, 3.178], [-9.436, 2.55, 3.178], [-9.436, 0.584, 3.178], [-6.291, 2.55, 3.178], [-6.291, 0.584, 3.178], [-9.436, 0.012, 4.994], [-9.436, 3.217, 4.994], [-6.291, 0.012, 4.994], [-6.291, 3.217, 4.994], [-3.145, 0.012, 4.994], [-3.145, 3.217, 4.994], [-1.576, 2.554, 5.927], [-1.586, 0.591, 5.883], [-7.865, 2.556, 5.91], [-7.858, 0.599, 5.85], [-4.716, 2.558, 5.92], [-4.707, 0.593, 5.9], [-7.876, 5.129, 7.644], [-1.585, 5.118, 7.7], [-4.679, 5.124, 7.715], [-4.709, 3.228, 7.742], [-7.87, 3.238, 7.735], [-1.593, 3.225, 7.757], [0.004, 0.623, 8.46], [-6.298, 0.634, 8.509], [-6.294, 2.591, 8.65], [-0.01, 2.554, 8.654], [-3.116, 0.585, 8.697], [-3.153, 2.554, 8.716], [-6.27, 5.17, 10.256], [-6.329, 3.296, 10.492], [-3.242, 3.217, 10.513], [-3.259, 5.1, 10.561], [-0.069, 2.871, 10.604], [-0.047, 0.144, 10.648], [-4.82, 0.648, 11.239], [-4.786, 2.582, 11.535], [-7.814, 2.583, 11.547], [-7.563, 0.668, 11.474], [-1.906, 0.394, 11.873], [-1.756, 2.736, 12.064], [-6.098, 0.099, 12.99], [-2.66, 0.22, 13.94], [-7.9, 2.825, 14.325], [-4.606, 2.757, 15.077], [-1.237, 2.774, 15.645], [-6.418, 0.215, 16.145], [-7.931, 2.768, 17.377], [-2.956, 0.23, 16.953], [-9.495, 0.227, 18.367], [-4.688, 2.796, 18.258], [-6.366, 0.25, 19.353], [-1.672, 2.774, 19.311], [-8.104, 2.78, 20.632], [-3.338, 0.245, 20.286], [-4.799, 2.856, 21.681], [-10.013, 0.122, 21.76]]}}], "notes_on_the_results": {"notes": ["in cell 1 one or more of the contact's atoms have at least four N neighbours, as in their nitride, which the mixed layer's thickness can miss; the barrier is that of this reacted interface", "in its cell the two crystals have mixed, so the interface isn't abrupt: the barrier there is that of the mixed layer found, and not of the contact's own crystal and face, and the interface energy includes the heat of that reaction, as far as this thin cell and short search let it go", "the search could add or remove atoms at the chemical potentials given, as if from a reservoir, and the interface energy includes what that gained; had the two crystals been their only source, with pure elements left over or the alloy's proportions shifted, the same cells would give 0.64 J/m², or less if those elements reacted in turn"]}, "run_times": ["structure search with the learned potential PET-MAD (137 atoms): 409 s on 16 vCPUs (Intel Xeon).", "r²SCAN relaxation in our DFT code (137 atoms): 365 s on 16 vCPUs (AMD EPYC).", "r²SCAN single point in our DFT code (137 atoms): 668 s on 16 vCPUs (AMD EPYC)."]}